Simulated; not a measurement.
{"property": "hyperfine couplings of a paramagnetic defect, as ESR and ENDOR would see them", "host": "α-Al₂O₃", "formula": "Al2O3", "defect": "an interstitial Mo", "symbol": "Mo_i", "charge": 1, "spin_S": "1/2", "method": "Every coupling is calculated by DFT, and not measured, in the plane-wave PAW program VASP 6.6.1 (a patched build), with the tensors as in Szász, Hornos, Marsman and Gali (Phys. Rev. B 88, 075202). Each is under its method's name: the screened hybrid HSE06; DD-PBE0, an unscreened hybrid with a share of 1/ε∞ = 0.322 of exact exchange (with ε∞ from r²SCAN in our DFT code); the meta-GGA r²SCAN; or the GGA PBEsol. With less exact exchange a trapped carrier tends to spread further. The cell has 190 sites, on r²SCAN's lattice from our DFT code, with the Γ point alone, a cutoff of 400 eV and the PAW files Al_GW, Mo_sv_GW and O. The starting structure and the spin came from an earlier search over sites, shapes and spins, in r²SCAN and HSE06 in our DFT code. HSE06 relaxed it at that spin, aiming at forces under 0.05 eV/Å. Each method was then made self-consistent at that one structure and spin, from HSE06's orbitals. The contact term includes VASP's perturbative term for the core's polarisation at Mo and O, which VASP finds with a GGA's potential in every method. It leaves out the frozen core's polarisation at Al. The calculation is scalar-relativistic, with no spin–orbit coupling, and so has no g shift and no orbital term. It has no vibrations either. Nuclear spins, moments and abundances are from EasySpin's table, after Stone (IAEA INDC(NDS)-0658 and 0650).", "lab_check": "For transition-metal guests' own nuclei, the method missed its check against 28 measured couplings: HSE06's median error in a coupling's size was 39%, with 8 within 30%. DD-PBE0's was 39%, r²SCAN's 51% and PBEsol's 48%. Even the 16 d³ and d⁵ ions of V to Fe, which have little orbital moment, were all too small in size in HSE06, by 30 to 57%. The 5 d⁷ and d⁸ ions of Co, Ni and Cu, whose orbital term is left out, were all too large, by 15 to 216%. For nuclei other than transition-metal guests' own, the method passed its check against 73 measured couplings of 45 centres: HSE06's median error in a coupling's size was 7%, with 65 within 30%. DD-PBE0's was 7%, r²SCAN's 10% and PBEsol's 19%. HSE06's median error in 16 measured quadrupole couplings' sizes was 8%, and 58 of 71 centres had the point group of their source's model. Signs weren't checked, and many of the measured values were read from abstracts or from others' tables. Another 8 measured centres have no finished calculation.", "known_error": "In tests in HSE06 on a few centres, the largest coupling of the atom with the most spin changed by up to 7% in a cell twice as large (5 centres, in SiC, AlN, Si₃N₄ and HfO₂), by up to 3% with a higher cutoff and finer grids (9 centres), and by under 1% when relaxed further (10). In the first two of those tests, weaker couplings changed by up to 11% and 6%. All of those were at the Γ point. For five more centres in smaller cells of InGaZnO₄, In₂O₃ and ZnO, three of them at a mean-value point, the higher cutoff and finer grids changed none by over 4%. In narrower gaps the spin reaches further, and the errors are larger: for Se⁺ in Si, in PBEsol, 512 sites on a mesh changed the nearest Si's coupling by about 20%, and a weaker one by over a factor of two. Each PAW file was tested on a few small radicals or free ions, against all-electron X2C in PySCF in the same functional, with the coupling's operator by our own code. Each isotope below has VASP's error in a for the worst test with s-like spin, and for the worst with pure p or d spin, whose a comes from polarisation alone, where there was such a test. Those errors are percentages of the all-electron HSE06 value, and a positive one lies on the side away from zero. With p or d spin, much of r²SCAN's and PBEsol's difference from HSE06 in a is this error in the core's treatment, so b and the atoms' spins compare the functionals more fairly. The field gradients weren't tested in that way. Quadrupole couplings of B, Zn, Ga, Ge and In may be somewhat off. Searching 47 defects again, with three times the random moves, found a state that was over 0.1 eV lower at 5 of their 154 stable charges (3%), all in oxides.", "definitions": "Couplings are for H = S·A·I, with the state's whole spin S, and include the sign of the isotope's magnetic moment. The isotropic part a is the contact term. The axial part b is half of the dipolar principal value of largest size, so an axial tensor has a + 2b along its axis and a − b across it. At g = 2, 28.0 MHz splits a line by 1 mT. Vzz is the electric field gradient's principal value of largest size, and η is |Vxx − Vyy|/|Vzz|. In the methods other than HSE06, b and Vzz are from the principal values whose axes lie nearest to HSE06's. An atom's spin is the net spin, in electrons, of all the space that is nearer to it than to any other atom, so a vacancy's is shared among its neighbours. The parts by angular momentum are those within its PAW sphere, which misses much of a diffuse orbital and can take in some of a neighbour's. Places are in Å from the defect's middle. They and the axes are in the Cartesian frame of the primitive cell below. A small v is a vacancy.", "notes": ["Spin lies in the d shell of Mo. Except in high-spin d⁵ and octahedral d³, the missing orbital term can change its couplings by up to a factor of three, or even their sign.", "The quadrupole coupling of Al may be somewhat too small, through its PAW file."], "structure_in_HSE06": {"in_words": "One Mo lies between the sites, with 6 O at 2.12 to 2.14 Å and 2 Al at 2.26 Å.", "atoms_as_element_x_y_z_spin": ["Mo 0.00 0.00 0.00 0.76", "O 0.98 -1.52 -1.10 0.04", "O -0.98 1.52 1.10 0.04", "O -1.81 -0.09 -1.12 0.03", "O 1.80 0.09 1.12 0.03", "O -0.83 -1.62 1.13 0.02", "O 0.83 1.62 -1.13 0.02", "Al 0.01 0.04 -2.26 0.00", "Al -0.01 -0.04 2.26 0.00"]}, "spin_on_all_atoms_by_element": {"HSE06": {"Al": 0.03, "Mo": 0.76, "O": 0.21}, "DD-PBE0": {"Al": 0.03, "Mo": 0.77, "O": 0.2}, "r²SCAN": {"Al": 0.03, "Mo": 0.76, "O": 0.21}, "PBEsol": {"Al": 0.04, "Mo": 0.72, "O": 0.23}}, "isotopes": {"⁹⁵Mo": {"I": "5/2", "γ/2π_MHz/T": -2.788, "Q_barn": -0.022, "natural_abundance_percent": 15.92, "tests_on_radicals": {"with pure d spin": {"all_electron_a_in_HSE06_MHz": 182, "VASP's_error_percent": {"HSE06": -7, "r²SCAN": -14, "PBEsol": -7}}}}, "²⁷Al": {"I": "5/2", "γ/2π_MHz/T": 11.103, "Q_barn": 0.1466, "natural_abundance_percent": 100.0, "tests_on_radicals": {"with s-like spin": {"all_electron_a_in_HSE06_MHz": 640, "VASP's_error_percent": {"HSE06": -1, "r²SCAN": -5, "PBEsol": 0}}, "with pure p spin": {"all_electron_a_in_HSE06_MHz": -118, "VASP's_error_percent": {"HSE06": 4, "r²SCAN": 11, "PBEsol": -4}}, "VASP's_error_in_b_in_HSE06_percent": 0}}, "¹⁷O": {"I": "5/2", "γ/2π_MHz/T": -5.774, "Q_barn": -0.0256, "natural_abundance_percent": 0.038, "tests_on_radicals": {"with s-like spin": {"all_electron_a_in_HSE06_MHz": -275, "VASP's_error_percent": {"HSE06": 3, "r²SCAN": 15, "PBEsol": 6}}, "with pure p spin": {"all_electron_a_in_HSE06_MHz": -58.8, "VASP's_error_percent": {"HSE06": 5, "r²SCAN": 69, "PBEsol": 19}}, "VASP's_error_in_b_in_HSE06_percent": 2}}}, "about_the_shells": "No symmetry was imposed on the runs. The approximate point group has those of the crystal's operations that keep the nearby atoms within 0.07 Å (0.2 Å in a flexible network, if its bonds match), and the main spins and their couplings within 15%, in HSE06 or on a mesh if one was run. Spins and tensors are averaged over it, since the supercell and its k-point often have less symmetry than the defect. Where they split like nuclei by more than that, the group found is too low. A shell is the nuclei of one element that lie about as far from the defect's middle and whose principal values match within about 5% of the largest, by symmetry or by chance. Its values are their mean, and its place, neighbours and axis are those of one of them. Only the defect's own atoms, those with the most spin and the most strongly coupled are given, and none that lies nearly as close to the defect's image in the next cell. The values are for one frozen structure, whose spin can be gathered on fewer atoms than ESR finds. A real centre that hops or tunnels between like distortions shows their average, and one on another of the host's sites may differ.", "approximate_point_group": "Ci", "shells": [{"nucleus": "⁹⁵Mo", "count": 1, "role": "the defect's own and the one with the most spin in HSE06", "place_Å": "0.00 0.00 0.00", "neighbours": "6 O at 2.12 to 2.14 Å and 2 Al at 2.26 Å", "spin_on_each_atom": {"HSE06": 0.763, "DD-PBE0": 0.769, "r²SCAN": 0.76, "PBEsol": 0.724}, "spin_in_its_sphere_in_HSE06": {"s": 0.002, "p": -0.001, "d": 0.67, "f": 0.001}, "isotropic_a_MHz": {"HSE06": 101, "DD-PBE0": 111, "r²SCAN": 107, "PBEsol": 71.2}, "core's_part_of_a_in_HSE06_MHz": 14.1, "axial_b_MHz": {"HSE06": -22.9, "DD-PBE0": -22.7, "r²SCAN": -20.4, "PBEsol": -24.0}, "principal_values_in_HSE06_MHz": [143, 105, 55.1], "quadrupole_coupling_eQVzz/h_MHz": {"HSE06": -6.86, "DD-PBE0": -7.08, "r²SCAN": -6.51, "PBEsol": -6.23}, "η_in_HSE06": 0.2}, {"nucleus": "²⁷Al", "count": 2, "place_Å": "-0.01 -0.04 2.26", "from_the_nearest_atom_with_the_most_spin_Å": 2.26, "neighbours": "6 O at 1.80 to 2.17 Å and 1 Mo at 2.26 Å", "spin_on_each_atom": {"HSE06": 0.003, "DD-PBE0": 0.003, "r²SCAN": 0.001, "PBEsol": 0.004}, "spin_in_its_sphere_in_HSE06": {"s": -0.003, "p": -0.002, "d": 0.001}, "isotropic_a_MHz": {"HSE06": -24.5, "DD-PBE0": -24.2, "r²SCAN": -28.8, "PBEsol": -23.1}, "axial_b_MHz": {"HSE06": 0.7, "DD-PBE0": 0.71, "r²SCAN": 0.54, "PBEsol": 0.72}, "principal_values_in_HSE06_MHz": [-25.4, -25.0, -23.1], "axis_of_b_in_HSE06": "-0.20 -0.36 0.91", "quadrupole_coupling_eQVzz/h_MHz": {"HSE06": -10.5, "DD-PBE0": -10.4, "r²SCAN": -10.7, "PBEsol": -10.9}, "η_in_HSE06": 0.07}, {"nucleus": "¹⁷O", "count": 2, "place_Å": "-0.98 1.52 1.10", "from_the_nearest_atom_with_the_most_spin_Å": 2.12, "neighbours": "4 Al at 1.87 to 2.17 Å and 1 Mo at 2.12 Å", "spin_on_each_atom": {"HSE06": 0.043, "DD-PBE0": 0.042, "r²SCAN": 0.045, "PBEsol": 0.048}, "spin_in_its_sphere_in_HSE06": {"p": 0.017}, "isotropic_a_MHz": {"HSE06": -1.13, "DD-PBE0": -1.33, "r²SCAN": -4.68, "PBEsol": -0.29}, "core's_part_of_a_in_HSE06_MHz": 3.19, "axial_b_MHz": {"HSE06": -5.49, "DD-PBE0": -5.41, "r²SCAN": -5.54, "PBEsol": -5.88}, "principal_values_in_HSE06_MHz": [-12.1, 4.93, 3.81], "axis_of_b_in_HSE06": "0.89 0.29 0.35", "quadrupole_coupling_eQVzz/h_MHz": {"HSE06": -1.2, "DD-PBE0": -1.18, "r²SCAN": -1.13, "PBEsol": -1.22}, "η_in_HSE06": 0.67}, {"nucleus": "²⁷Al", "count": 2, "place_Å": "2.42 1.39 2.41", "from_the_nearest_atom_with_the_most_spin_Å": 3.69, "neighbours": "6 O at 1.84 to 1.97 Å", "spin_on_each_atom": {"HSE06": 0.002, "DD-PBE0": 0.002, "r²SCAN": 0.002, "PBEsol": 0.003}, "spin_in_its_sphere_in_HSE06": {"s": 0.001, "p": 0.001}, "isotropic_a_MHz": {"HSE06": 8.86, "DD-PBE0": 8.41, "r²SCAN": 9.42, "PBEsol": 11.1}, "axial_b_MHz": {"HSE06": 0.82, "DD-PBE0": 0.81, "r²SCAN": 0.84, "PBEsol": 0.88}, "principal_values_in_HSE06_MHz": [10.5, 8.08, 8.0], "axis_of_b_in_HSE06": "0.57 0.44 0.70", "quadrupole_coupling_eQVzz/h_MHz": {"HSE06": -2.94, "DD-PBE0": -2.98, "r²SCAN": -2.8, "PBEsol": -2.78}, "η_in_HSE06": 0.87}, {"nucleus": "¹⁷O", "count": 2, "place_Å": "1.80 0.09 1.12", "from_the_nearest_atom_with_the_most_spin_Å": 2.12, "neighbours": "4 Al at 1.88 to 2.14 Å and 1 Mo at 2.12 Å", "spin_on_each_atom": {"HSE06": 0.034, "DD-PBE0": 0.034, "r²SCAN": 0.036, "PBEsol": 0.038}, "spin_in_its_sphere_in_HSE06": {"p": 0.009}, "isotropic_a_MHz": {"HSE06": 1.63, "DD-PBE0": 1.52, "r²SCAN": -1.48, "PBEsol": 2.08}, "core's_part_of_a_in_HSE06_MHz": 1.76, "axial_b_MHz": {"HSE06": -3.91, "DD-PBE0": -3.87, "r²SCAN": -3.91, "PBEsol": -4.15}, "principal_values_in_HSE06_MHz": [-6.19, 6.01, 5.06], "axis_of_b_in_HSE06": "-0.31 0.90 0.29", "quadrupole_coupling_eQVzz/h_MHz": {"HSE06": 1.69, "DD-PBE0": 1.67, "r²SCAN": 1.63, "PBEsol": 1.72}, "η_in_HSE06": 0.75}, {"nucleus": "²⁷Al", "count": 2, "place_Å": "-2.44 1.44 -0.24", "from_the_nearest_atom_with_the_most_spin_Å": 2.85, "neighbours": "6 O at 1.83 to 2.00 Å", "spin_on_each_atom": {"HSE06": 0.004, "DD-PBE0": 0.004, "r²SCAN": 0.004, "PBEsol": 0.006}, "spin_in_its_sphere_in_HSE06": {"p": -0.001, "d": 0.001}, "isotropic_a_MHz": {"HSE06": 4.37, "DD-PBE0": 3.71, "r²SCAN": 4.88, "PBEsol": 8.4}, "axial_b_MHz": {"HSE06": 0.56, "DD-PBE0": 0.55, "r²SCAN": 0.53, "PBEsol": 0.63}, "principal_values_in_HSE06_MHz": [5.49, 3.99, 3.64], "axis_of_b_in_HSE06": "0.82 -0.57 0.06", "quadrupole_coupling_eQVzz/h_MHz": {"HSE06": -2.36, "DD-PBE0": -2.38, "r²SCAN": -2.25, "PBEsol": -2.28}, "η_in_HSE06": 0.92}, {"nucleus": "¹⁷O", "count": 2, "place_Å": "-0.83 -1.62 1.13", "from_the_nearest_atom_with_the_most_spin_Å": 2.14, "neighbours": "4 Al at 1.87 to 2.11 Å and 1 Mo at 2.14 Å", "spin_on_each_atom": {"HSE06": 0.019, "DD-PBE0": 0.018, "r²SCAN": 0.019, "PBEsol": 0.021}, "spin_in_its_sphere_in_HSE06": {"p": 0.006}, "isotropic_a_MHz": {"HSE06": -0.11, "DD-PBE0": -0.22, "r²SCAN": -2.02, "PBEsol": 0.59}, "core's_part_of_a_in_HSE06_MHz": 1.22, "axial_b_MHz": {"HSE06": -2.53, "DD-PBE0": -2.48, "r²SCAN": -2.56, "PBEsol": -2.72}, "principal_values_in_HSE06_MHz": [-5.17, 2.64, 2.2], "axis_of_b_in_HSE06": "0.13 0.63 0.77", "quadrupole_coupling_eQVzz/h_MHz": {"HSE06": 1.72, "DD-PBE0": 1.71, "r²SCAN": 1.66, "PBEsol": 1.71}, "η_in_HSE06": 0.52}, {"nucleus": "²⁷Al", "count": 2, "place_Å": "-2.41 1.40 2.41", "from_the_nearest_atom_with_the_most_spin_Å": 3.69, "neighbours": "6 O at 1.84 to 1.98 Å", "spin_on_each_atom": {"HSE06": 0.001, "DD-PBE0": 0.001, "r²SCAN": 0.001, "PBEsol": 0.001}, "isotropic_a_MHz": {"HSE06": 3.13, "DD-PBE0": 2.86, "r²SCAN": 2.67, "PBEsol": 4.45}, "axial_b_MHz": {"HSE06": 0.55, "DD-PBE0": 0.54, "r²SCAN": 0.54, "PBEsol": 0.58}, "principal_values_in_HSE06_MHz": [4.23, 2.62, 2.55], "axis_of_b_in_HSE06": "-0.60 0.27 0.76", "quadrupole_coupling_eQVzz/h_MHz": {"HSE06": 2.87, "DD-PBE0": 2.9, "r²SCAN": 2.76, "PBEsol": 2.74}, "η_in_HSE06": 0.98}], "agreement_between_methods": {"about": "Each is against HSE06. The overlap is 1 − Σ|s − s′|/Σ(|s| + |s′|) over all atoms, and is 1 where their spins are the same. The counts and the mean are over the shells above that have a principal value of 5 MHz or more in HSE06, and the mean is of the changes' sizes, in the principal value whose axis lies nearest to that of HSE06's largest.", "DD-PBE0": {"overlap_of_the_atoms'_spins": 0.99, "shells_with_the_same_sign_of_a": "7 of 7", "same_strongest_shell": true, "mean_change_in_the_largest_principal_value_percent": 4}, "r²SCAN": {"overlap_of_the_atoms'_spins": 0.99, "shells_with_the_same_sign_of_a": "6 of 7", "same_strongest_shell": true, "mean_change_in_the_largest_principal_value_percent": 21}, "PBEsol": {"overlap_of_the_atoms'_spins": 0.96, "shells_with_the_same_sign_of_a": "6 of 7", "same_strongest_shell": true, "mean_change_in_the_largest_principal_value_percent": 19}}, "host_crystal": {"space_group": "R-3c", "primitive_cell_Å": ["-4.7596 0.0000 0.0000", "2.3798 -4.1219 0.0000", "-2.3798 1.3740 4.3321"], "supercell_matrix": [[-2, -3, -1], [0, 2, -1], [3, 0, -1]], "nearest_image_Å": 12.7}, "run_times": ["a rough start in PBEsol or PBEsol+U, an HSE06 relaxation, and the couplings in HSE06 and then in the three other methods, in VASP (191 atoms): 6,744 s on 16 vCPUs (Intel Xeon)."]}